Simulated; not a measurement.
{"formula": "Sr2InRuO6", "space_group": "P2_1/c", "property": "refractive index and optical absorption", "method": {"name": "r²SCAN by independent particles, moved to HSE06's gap, without excitons, local fields, phonons or spin–orbit coupling", "program": "dft", "known_error": "We have no test on magnets, and in our tests on 54 other crystals with direct gaps over 1.2 eV, it missed the refractive index measured below the gap by 3% on average."}, "notes": ["In a magnet one shift for all transitions is crude, and those within an ion's own shell, which colour many such crystals, are missing.", "Spin–orbit coupling, which is left out, may change the gap and this spectrum.", "The onsets share the error of HSE06's gap. In our one test on a magnet of a 4d or 5d metal HSE06's gap was about 2 eV wider than the measured one, and in 44 magnetic insulators of 3d metals it missed by 0.7 eV on average.", "The remaining notes are on the crystal's structure and ground state.", "r²SCAN can choose the wrong magnetic order, or give one to a crystal that really has none."], "caution": "The crystal's structure or ground state is in some doubt; see the notes after the results.", "structure": {"cell": {"a": 5.689, "b": 5.7, "c": 9.83, "beta": 125.15}, "sites": [["Sr", "4e", 0.2563, 0.0308, 0.7503], ["In", "2a", 0, 0, 0], ["Ru", "2d", 0.5, 0, 0.5], ["O", "4e", 0.1938, 0.0133, 0.262], ["O", "4e", 0.2639, 0.7054, 0.0352], ["O", "4e", 0.3333, 0.2274, 0.0365]], "relaxed_in": "r²SCAN", "starting_structure": "a calculated one from the Alexandria database"}, "values": {"refractive_index_at_long_wavelengths": 2.25, "electronic_permittivity": 5.07, "refractive_index_at_589_nm": 2.39, "refractive_index_at_589_nm_by_polarisation": {"at 50° from c": 2.37, "at 37° from a": 2.38, "at 33° from b": 2.41}, "birefringence_at_long_wavelengths": 0.017, "birefringence_at_589_nm": 0.034, "abbe_number": null, "onset_of_direct_absorption_at_1_per_μm_eV": 2.9, "onset_above_band_gap_eV": 0.27, "onset_of_direct_absorption_at_10_per_μm_eV": 3.08, "direct_absorption_at_589_nm_per_μm": 0, "efficiency_of_an_ideal_solar_cell_0.5_μm_thick_by_direct_absorption_percent": 5.7}, "ground_state": {"method": "r²SCAN", "program": "dft", "energy_above_hull_meV_per_atom": 0, "magnetic_order": "antiferromagnetic"}, "notes_on_the_results": {"notes": ["Every transition is moved up by 1.30 eV, which makes the least direct gap 2.66 eV, as in HSE06. The band gap in HSE06 is 2.63 eV, and without phonons nothing is absorbed between the two.", "The transition across r²SCAN's least direct gap is forbidden or nearly so: its Kane energy 2|p|²/m is under 0.01 eV. No transition at that point up to 3.0 eV higher has a mean Kane energy of 1 eV.", "Some polarisation reaches 1 per μm at 2.83 eV, and at 2.96 eV all of them do, a spread of 0.13 eV. The first polarisation lies at 32° from b and the last at 21° from c, 87° apart.", "Up to 10 eV, the mean ε₂, smoothed, has peaks of 2.9 at 3.2 eV, 6.2 at 4.3 eV, 4.8 at 6.0 eV and 4.5 at 7.2 eV.", "The mean index rises by 0.1434 from 656 to 486 nm, for an Abbe number of 9.7, which doesn't count, since the crystal absorbs at or near those wavelengths.", "Sunlight (AM1.5G) offers 4.7 mA/cm² above the band gap of 2.63 eV, of which a film 500 nm thick on a mirror, with no reflection at its front, absorbs 2.7. With only the radiative loss of a perfect absorber with that gap, a film's efficiency would be 5.7%.", "The remaining notes are on the crystal's structure and ground state.", "Without a U, the gap in r²SCAN of a compound with moments on an open d shell can be several times too narrow.", "The ground state leaves out spin–orbit coupling, which is strong on Ru, and can change or remove the moments, and with them the order and any gap."]}, "run_times": {"this_property": ["HSE06 single point with band energies (40 atoms, 16 k-points, bands at 1 k-point, spin-polarised): 78 s on 32 vCPUs (AMD EPYC).", "r²SCAN single point with independent-particle optics, 2 runs (40 atoms, 96 k-points, spin-polarised): 1.7 min (1 k-point for the optics, 111 empty bands) and 1.7 h (174 empty bands) on 16 vCPUs (AMD EPYC).", "Together these used 29 vCPU-hours."]}}